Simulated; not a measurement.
{"property": "capture of carriers at a defect's level", "host": "α-quartz SiO₂", "formula": "SiO2", "space_group": "P3_221", "defect": "Mg on a site of Si next to N on a site of O", "symbol": "Mg_Si–N_O", "level": "(-2/-3)", "series": ["Capture at the levels of Mg_Si–N_O in α-quartz SiO₂", "Capture at the (-2/-3) level of Mg_Si in α-quartz SiO₂, alone and with a neighbouring defect", "Capture at the (-2/-3) level of N_O in α-quartz SiO₂, alone and with a neighbouring defect"], "method": "Every value is calculated by DFT, and not measured, in our plane-wave PAW DFT code. Each is under its method's name: the screened hybrid HSE06; DD-r²SCAN, which is r²SCAN with a share of 1/ε∞ = 0.417 of unscreened exact exchange; the middle-range hybrid HISS; or plain r²SCAN, whose gap is too narrow. The cell has 144 sites, on r²SCAN's lattice, with one mean-value k-point and smooth cutoffs centred on 510 eV (HSE06 and HISS) and 540 eV (DD-r²SCAN and r²SCAN). Each charge's start came from a search of many sites, shapes and spins in r²SCAN and HSE06, on an earlier build. HSE06 relaxed those starts. To find two states that a downhill path joins, one charge's structure is then given the other charge and relaxed. Each method relaxed both states at those spins, and followed each along the line through the minima, with closed shells kept unpolarised. Lower electronic states were searched for at both minima's structures, and not at the other points. The points take a looser SCF tolerance than the default, which moved a test's energy by under 0.2 meV. Where the carrier leaves its orbital on the defect, the difference of the two curves is extended as a straight line. Levels have Kumagai and Oba's correction (Phys. Rev. B 89, 195205), and count from that method's own band edges. The ions beyond the cell are added, as a second vibration that a point charge displaces, to the relaxation energies, Huang–Rhys factors, light, barriers and cross-sections. Cross-sections follow Alkauskas, Yan and Van de Walle (Phys. Rev. B 90, 075202), on each method's anharmonic curves. All take HSE06's electron–phonon coupling with the bands within 26 meV of the edge, uncorrected for the cell's charge, and a point charge's Sommerfeld factor at HSE06's harmonic mean mass. That analysis is by our own code. There is no spin–orbit coupling, dispersion term, vibrational entropy or narrowing of the gap by vibrations.", "lab_check": {"result": "This kind missed most of the marks that were set before it was compared with measurements. Only its levels passed. The figures are HSE06's, mostly for Si, Ge and GaN, and no gate oxide or silicon nitride was checked.", "levels": "Passed in HSE06 and DD-r²SCAN, and missed in the other two. 55 of 57 were found, and missed by 0.13 eV on average (10% of the gap), and by up to 0.67. DD-r²SCAN's missed by 0.13, HISS's by 0.18 and r²SCAN's by 0.28. Differences within a host missed by 0.14 eV, which is 90% of their mean size, though those over 0.2 eV had the right sign in 93% of pairs. The only three in oxides (Ga₂O₃ and ZnO) were all about 0.4 eV too shallow (34 to 71% of their depth). HSE06's gaps of GaN and AlN are 8% too narrow, and the other hybrids' 5 to 16% too wide. Oxides' gaps may be further off.", "relaxation_energies": "Missed. 20 were too large by 0.17 eV on average (53% of the measured mean), as an offset and not a factor, and the other hybrids' were larger still. In GaN about 0.07 eV of that comes from how the measured ones are defined. Changes within a host were good to 28%, and those over 0.1 eV had the right sign in 96% of pairs. Ten phonon energies were 37% too low, largely as they leave out the ions beyond the cell.", "light": "Missed. All 16 energies were too low, by 0.45 eV on average (17%; DD-r²SCAN's missed by 12% and HISS's by 11%) and by up to 1.3 in ZnO, though changes over 0.2 eV within a host all had the right sign. Ten widths in GaN were within 11% on average, but their order was unreliable.", "cross_sections": "Missed badly. 30 of 44 got a value. The 16 that release under three times their relaxation energy were off by a median factor of 10, and by up to 10⁵. The other 14 were off by a median factor of about 6,000, and by up to 10¹⁰ or more, nearly all too low, as were all 7 at attractive centres.", "barriers": "Missed. The cross-sections' own had a value for only 11, which missed by 0.02 eV on average, or as much as their size. Of the 16 classical barriers on the curves, 8 were under 0.1 eV, and the rest were 0.12 to 2.3 eV. So a high barrier or a small cross-section here doesn't show that the real capture is slow."}, "known_error": "A random sample, of 69 levels of 25 defects, was repeated in HSE06 in a cell about twice as large, at one k-point. In gaps over 2 eV the levels moved by 0.3% of the gap on average, the relaxation energies by 1.5% of their mean and the barriers by 5% of theirs. In narrower gaps those were 1.3%, 7% and 27%, the last mostly in a few cases. Cross-sections typically moved under twofold, but at worst by over 10⁵ (in Ge). By the later, fuller set of those repeats, about one in nine distances between the minima, and one in seven Huang–Rhys factors, moved by 10% or more. Searching 26 crossings in all coordinates changed their barriers by about 20% of their mean, and lowered 5 by over 0.1 eV. In a small cell, VASP's HSE06 repeated 172 sums of the two relaxation energies to 0.3% of their mean in the wider gaps, and to 0.5% in the narrower. In one more it ended in another electronic state, and was 55% higher. A barrier that rests on an extended curve is rough. Searching 61 defects again, with three times the random moves, found a lower state at 7 of their 183 stable charges (4%).", "definitions": "Q is the mass-weighted distance along the straight line from the higher charge's minimum (x = 0) to the lower's (x = 1). A charge's relaxation energy is its energy at the other's structure above its own minimum. Its phonon energy is from the cell's curvature along Q about that minimum, and its Huang–Rhys factor counts the phonons in its relaxation. A barrier on the curves is the least classical energy at which the two states meet, with the carrier at its band's edge. Tunnelling or a crossing off the line can make a real activation energy far lower, and a repulsive centre's field adds to it. Marcus's is (released − λ)²/4λ, for the mean relaxation energy λ, where the two are within twofold. A capture is inverted if it releases more than the final charge's relaxation energy. Light's energies are vertical ones, between the level and that band's edge. They're given where they lie in the gap and both charges keep the carrier on the defect, and don't show that it glows. A width is at half height, for a Gaussian. It takes one vibration along the line for all those in the cell, and so is narrower than they would give wherever soft and stiff ones both take part. A cross-section is for direct capture by many phonons alone, into one final structure, and is the coefficient over √(3kT/m), with the density-of-states mass. It leaves out capture through excited or hydrogen-like states, other vibrations, Auger capture and light, so a real one can be far larger. The carrier is taken to be in its band, though many oxides trap holes by themselves. A host's atom between the sites, with an empty site beside it, has sometimes just swung aside by about 1 Å, with its bonds whole. A small v is a vacancy.", "notes_with_values_in_HSE06_unless_they_name_another_method": ["Some of these results are doubtful; see the notes after them."], "band_gap_eV": {"HSE06": 7.82, "DD-r²SCAN": 10.58, "HISS": 8.97, "r²SCAN": 6.61}, "level_above_valence_band_eV": {"HSE06": 5.55, "DD-r²SCAN": 7.61, "HISS": 6.45, "r²SCAN": 4.66}, "distance_between_the_minima_u½Å": {"HSE06": 9.01, "DD-r²SCAN": 9.39, "HISS": 9.21, "r²SCAN": 8.9}, "longest_move_of_an_atom_Å": {"HSE06": 1.42, "DD-r²SCAN": 1.45, "HISS": 1.43, "r²SCAN": 1.41}, "part_of_each_relaxation_energy_from_ions_beyond_the_cell_eV": 0.33, "states": [{"charge": -2, "net_spin_μB": 1, "structure_in_HSE06": "One Mg lies on a 4-fold site of Si, with 3 O at 1.89 to 1.90 Å and 1 N at 2.01 Å. One N lies 0.40 Å from a 2-fold site of O, with 1 Si at 1.66 Å and 1 Mg at 2.01 Å. Those two atoms are 2.01 Å apart.", "relaxation_energy_eV": {"HSE06": 2.03, "DD-r²SCAN": 2.76, "HISS": 2.42, "r²SCAN": 1.64}, "phonon_energy_meV": {"HSE06": 75, "DD-r²SCAN": 75, "HISS": 75, "r²SCAN": 74}, "Huang_Rhys_factor": {"HSE06": 25.0, "DD-r²SCAN": 35.0, "HISS": 30.0, "r²SCAN": 20.0}}, {"charge": -3, "net_spin_μB": 0, "structure_in_HSE06": "One Si lies between the sites, with 3 O at 1.62 to 1.64 Å and 1 N at 1.68 Å. One Mg lies on a 4-fold site of Si, with 3 O at 1.88 to 1.90 Å and 1 N at 2.04 Å. One N lies 0.50 Å from a 2-fold site of O, with 2 Si at 1.64 to 1.68 Å and 1 Mg at 2.04 Å. A 4-fold site of Si is empty, 1.45 Å from the Si, 4.45 Å from the Mg and 3.12 Å from the N.", "relaxation_energy_eV": {"HSE06": 2.72, "DD-r²SCAN": 2.78, "HISS": 2.81, "r²SCAN": 2.64}, "phonon_energy_meV": {"HSE06": 72, "DD-r²SCAN": 74, "HISS": 74, "r²SCAN": 72}, "Huang_Rhys_factor": {"HSE06": 36.0, "DD-r²SCAN": 36.0, "HISS": 36.0, "r²SCAN": 35.0}}], "electron_capture": {"reaction": "Mg_Si–N_O(-2) + e⁻ → Mg_Si–N_O(-3)", "centre": "repulsive", "energy_released_eV": {"HSE06": 2.27, "DD-r²SCAN": 2.97, "HISS": 2.53, "r²SCAN": 1.95}, "barrier_on_the_curves_eV": {"DD-r²SCAN": 0.03, "HISS": 0.06}, "Marcus's_barrier_eV": {"HSE06": 0.0, "DD-r²SCAN": 0.0, "HISS": 0.0, "r²SCAN": 0.0}, "emitted_light_eV": {"DD-r²SCAN": 0.19}, "absorbed_light_that_frees_the_carrier_eV": {"HSE06": 4.3, "DD-r²SCAN": 5.73, "HISS": 4.94, "r²SCAN": 3.59}, "no_cross_section": "No usable electron–phonon coupling was obtained."}, "hole_capture": {"reaction": "Mg_Si–N_O(-3) + h⁺ → Mg_Si–N_O(-2)", "centre": "attractive", "energy_released_eV": {"HSE06": 5.55, "DD-r²SCAN": 7.61, "HISS": 6.45, "r²SCAN": 4.66}, "barrier_rests_on_an_extended_curve_in": "DD-r²SCAN", "barrier_on_the_curves_eV": {"HSE06": "not found, as too few points count", "DD-r²SCAN": "over 2.5", "HISS": "not found, as too few points count", "r²SCAN": "not found, as too few points count"}, "Marcus's_barrier_eV": {"HSE06": 1.06, "DD-r²SCAN": 2.12, "HISS": 1.41, "r²SCAN": 0.74}, "emitted_light_eV": {"HSE06": 3.53, "DD-r²SCAN": 4.85, "HISS": 4.03, "r²SCAN": 3.02}, "its_width_at_0_K_eV": {"HSE06": 0.49, "DD-r²SCAN": 0.59, "r²SCAN": 0.49}, "absorbed_light_that_frees_the_carrier_eV": {"DD-r²SCAN": 10.39}, "doubts_on_the_cross_section": "An attractive centre often captures much faster through its hydrogen-like states.", "direct_multiphonon_cross_section_at_300_K_cm²": {"DD-r²SCAN": "under 1e-24"}, "in_HSE06": {"coupling_eV_per_u½Å": 0.0053, "coupling_taken_at": "Mg_Si–N_O(-2)", "Sommerfeld_factor_at_300_K": 190.0}}, "agreement_between_methods": {"the_level_lies": {"in the gap's upper half": "HSE06, DD-r²SCAN, HISS and r²SCAN"}, "the_electron's_capture_is": {"not inverted": "HSE06, HISS and r²SCAN", "inverted": "DD-r²SCAN"}, "the_hole's_capture_is": {"inverted": "HSE06, DD-r²SCAN, HISS and r²SCAN"}, "range_of_λ_among_the_hybrids_as_percent_of_its_mean": 15}, "atoms_in_HSE06": {"orbital_that_takes_the_carrier": "By Löwdin's projections at x = 0.5 and one k-point, which can make like atoms differ, it has 83% on N1 (mostly p) and 7% on Si1 (mostly p), and 0% on the half of the atoms that is furthest from the defect.", "bonds_and_near_distances_that_change_most_Å_from_-2_to_-3": ["Si2–O6 1.632 → 3.214", "Si2–N1 3.206 → 1.675", "O6–Si3 1.600 → 1.529", "O7–Si3 1.610 → 1.667", "Si3–O8 1.614 → 1.669", "O9–Si3 1.611 → 1.655"], "columns": "atom | place at x = 0, in Å from the defect's middle | move to x = 1, in Å | moments at x = 0 and 1, in μB | Bader charges likewise", "nearest_atoms": ["Mg1 | 0.11 0.64 0.77 | -0.01 0.00 -0.03 | 0.03 0.00 | 1.74 1.74", "N1 | -0.11 -0.64 -0.77 | -0.08 0.02 -0.08 | 0.79 0.00 | -1.58 -2.37", "Si1 | 0.97 -1.84 -1.11 | -0.05 0.06 -0.05 | 0.09 0.00 | 3.27 3.29", "O1 | -0.59 2.28 0.17 | 0.19 0.12 0.06 | 0.00 0.00 | -1.66 -1.66", "O2 | 1.90 0.88 1.33 | 0.01 -0.17 -0.10 | 0.00 0.00 | -1.66 -1.66", "O3 | -0.91 -0.13 2.17 | -0.05 0.05 -0.03 | 0.01 0.00 | -1.65 -1.66", "O4 | -2.41 1.36 -1.66 | 0.31 -0.16 0.23 | 0.00 0.00 | -1.68 -1.68", "Si2 | -2.42 0.25 -2.81 | 0.99 -0.45 0.91 | 0.00 0.00 | 3.35 3.30", "O5 | -2.96 -1.16 -2.24 | 0.30 -0.12 0.25 | 0.00 0.00 | -1.68 -1.68", "O6 | -3.46 0.74 -3.97 | 0.14 0.12 -0.30 | 0.00 0.00 | -1.68 -1.61", "O7 | -4.74 -0.72 -5.79 | -0.13 0.00 -0.05 | 0.00 0.00 | -1.68 -1.68", "Si3 | -4.87 0.42 -4.66 | 0.12 0.07 -0.03 | 0.00 0.00 | 3.35 3.30", "O8 | -5.90 -0.09 -3.53 | 0.10 0.05 0.01 | 0.00 0.00 | -1.68 -1.68", "O9 | -5.43 1.76 -5.36 | -0.17 -0.01 0.00 | 0.00 0.00 | -1.68 -1.69"]}, "curves_in_HSE06": {"columns": "x | Q in u½Å | the cell's energy in eV above its own minimum, of Mg_Si–N_O(-2) | of Mg_Si–N_O(-3). Brackets mark a point that the curve leaves out, as one charge's electrons are changing their state there or before it, and a dash one that wasn't obtained.", "points": ["-0.19 | -1.71 | 2.661 | 5.335", "-0.15 | -1.35 | 1.447 | 4.070", "-0.11 | -0.95 | 0.627 | 3.189", "-0.07 | -0.66 | 0.274 | 2.788", "0.00 | 0.00 | 0.000 | 2.389", "0.10 | 0.90 | 0.303 | 2.483", "0.20 | 1.80 | 0.912 | 2.829", "0.30 | 2.70 | 1.532 | 3.122", "0.40 | 3.60 | 2.000 | 3.199", "0.50 | 4.51 | 2.235 | 2.988", "0.60 | 5.41 | 2.233 | 2.495", "0.70 | 6.31 | 2.061 | 1.793", "0.80 | 7.21 | 1.843 | 1.008", "0.90 | 8.11 | 1.665 | 0.318", "1.00 | 9.01 | 1.696 | 0.000", "1.07 | 9.65 | 2.086 | 0.242", "1.11 | 9.99 | 2.522 | 0.630", "1.15 | 10.40 | (3.368) | 1.444", "1.20 | 10.78 | – | 2.654"]}, "host_crystal": {"primitive_cell_Å": ["4.9192 0.0000 0.0000", "-2.4596 4.2602 0.0000", "0.0000 0.0000 5.4160"], "supercell_matrix": [[-2, 1, 0], [-2, -3, 0], [2, 1, 2]], "nearest_image_Å": 13, "means_over_directions_in_r²SCAN": {"optical_permittivity": 2.4, "static_permittivity": 4.5, "mean_longitudinal_optical_phonon_meV": 124}, "masses_of_one_band_and_valley_in_HSE06": {"electron": {"density_of_states": 0.49, "harmonic_mean": 0.49}, "hole": {"density_of_states": 4.2, "harmonic_mean": 3.0}}}, "notes_on_the_results": {"notes_with_values_in_HSE06_unless_they_name_another_method": ["At the other charge's structure Mg_Si–N_O(-2) has a lower electronic state than the one whose values are given: by 0.37 eV in DD-r²SCAN (net spin 1 μB).", "In the search for starts this pair at -2 and -3 lay above its separated parts at every Fermi level, so there it isn't bound, and would last only while they can't move.", "When the lowest Mg_Si–N_O(-3) was given a hole, it relaxed to a state 0.96 eV above the lowest Mg_Si–N_O(-2).", "In HSE06, DD-r²SCAN, HISS and r²SCAN the charge correction of Mg_Si–N_O(-3) is large or fits poorly, so the level is less sure.", "In HSE06 and r²SCAN the carrier moves to other atoms on the way to the valence band, and the curves follow it. Its first orbital might give a lower barrier.", "In HSE06, DD-r²SCAN, HISS and r²SCAN a curve has a hump between the minima, so the straight line is a poor path, and its barriers, phonon energies and cross-sections may be far off.", "In HISS the carrier changes its orbital on the defect between the minima. The curves keep to one orbital, so barriers beyond that change are less sure.", "A level that involves a strongly relaxed state can depend on the cell. "]}, "run_times": ["HSE06 relaxation and search for lower electronic states in our DFT code, 4 runs (144 atoms): 17 to 59 s each on one H100.", "HSE06 in our DFT code: both charges' relaxations, the points of both curves, and the searches for lower electronic states (144 atoms): 192 s on one H100.", "HSE06 relaxation of the perfect supercell, and band edges in the primitive cell, in our DFT code (144 atoms): 15 s on one H200.", "HSE06 electron–phonon couplings with the band edges in our DFT code (144 atoms): 116 s on one H100.", "DD-r²SCAN in our DFT code: both charges' relaxations, the points of both curves, and the searches for lower electronic states (144 atoms): 327 s on one H100.", "DD-r²SCAN relaxation of the perfect supercell, and band edges in the primitive cell, in our DFT code (144 atoms): 14 s on one H200.", "HISS in our DFT code: both charges' relaxations, the points of both curves, and the searches for lower electronic states (144 atoms): 336 s on one H100.", "HISS relaxation of the perfect supercell, and band edges in the primitive cell, in our DFT code (144 atoms): 24 s on one H200.", "r²SCAN in our DFT code: both charges' relaxations, the points of both curves, and the searches for lower electronic states (144 atoms): 862 s on 32 vCPUs (AMD EPYC 9755).", "r²SCAN relaxation of the perfect supercell, and band edges in the primitive cell, in our DFT code (144 atoms): 10 s on 32 vCPUs (AMD EPYC)."]}